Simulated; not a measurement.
{"formula": "ZrIr4Zn2Ge", "space_group": "P4/mmm", "property": "Bader charges", "method": {"name": "r²SCAN, with Bader's analysis of the density", "program": "our DFT code", "known_error": "In our tests on over 100 crystals, our DFT code's and VASP's mean charges of an element differed by 0.01 e in the median, and by about 0.3 e at most, in perchlorates, where our DFT code's match a calculation with all the electrons."}, "notes": ["Sites are numbered by element in the order of the structure's list, and are given only where an element's atoms differ by 0.05 e or more.", "A Bader charge is not an oxidation state: in a salt it's usually smaller, and in an alloy it also counts how the atoms share the space.", "Our own script averages the atoms' charges, and gives any maximum of the density on a bond between two like atoms of a non-metal or metalloid to those atoms.", "Electrons between the atoms, as in an electride, count as an atom's unless the density has a maximum there.", "The values leave out spin–orbit coupling."], "values": {"mean_charges_e": {"Zr": 1.84, "Ir": -0.89, "Zn": 0.53, "Ge": 0.66}, "charges_of_unlike_sites_e": {"Zn1": 0.66, "Zn2": 0.41}, "mean_basin_volumes_Å3": {"Zr": 11.5, "Ir": 18.5, "Zn": 10.3, "Ge": 11.2}}, "structure": {"cell": {"a": 4.19, "c": 6.676}, "sites": [["Zr", "1a", 0, 0, 0], ["Ir", "4i", 0, 0.5, 0.2705], ["Zn", "1b", 0, 0, 0.5], ["Zn", "1c", 0.5, 0.5, 0], ["Ge", "1d", 0.5, 0.5, 0.5]], "relaxed_in": "r²SCAN", "starting_structure": "a calculated one from the Open Quantum Materials Database"}, "ground_state": {"method": "r²SCAN", "program": "our DFT code", "energy_above_hull_meV_per_atom": 39, "magnetic_order": "none"}, "run_times": {"this_property": ["Our DFT code, r²SCAN single point with Bader charges (8 atoms, 720 k-points): 30 s on 4 vCPUs (AMD EPYC)."]}}